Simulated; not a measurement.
{"formula": "NiCrSe4", "space_group": "P2/m", "property": "relaxed structure and formation energy", "method": {"name": "r²SCAN+rVV10", "program": "dft", "known_error": "On layered crystals in our tests, it missed measured formation enthalpies by 0.08 eV per atom and volumes by 1.9% on average. Its competing phases and elements may have used any of our builds. Put on one zero, their energies agreed within 0.13 meV per atom in nine of ten, but about one magnetic run in fifty ended in another state."}, "notes": ["A learned potential took the relaxation's first steps, and DFT finished it. No distortion of lower symmetry was looked for, except any that an order of spins or orbitals brings, so the crystal may be unstable against one.", "The hull is built from a list of measured and predicted phases of these elements, in the same method. Most of those were relaxed by a learned potential and then loosely by DFT, which in a few left the potential's cell as it was.", "In our tests the cohesive energies of 22 transition metals missed by 0.4 eV per atom on average, and a compound carries its elements' errors in proportion.", "The states at the Fermi level are averaged over about 0.1 eV.", "A label such as Se1 counts that element's sites, in the structure's order.", "Our list of phases has no other structure of this formula, so none was compared.", "Without a U, r²SCAN+rVV10 can turn an insulating sulfide or selenide with moments into a metal, as r²SCAN did GaV₄S₈ in our tests, though most such metals had no gap in HSE06 either.", "r²SCAN+rVV10 can give a metal moments that are too large, or that the real one lacks, and can choose the wrong order."], "caution": "Some of these results are doubtful; see the notes after them.", "structure": {"cell": {"a": 5.289, "b": 3.586, "c": 6.116, "beta": 89.73}, "sites": [["Ni", "1a", 0, 0, 0], ["Cr", "1f", 0, 0.5, 0.5], ["Se", "2m", 0.26, 0, 0.3282], ["Se", "2n", 0.2362, 0.5, 0.848]], "relaxed_in": "r²SCAN+rVV10", "before_relaxation": {"source": "a calculated one from the Alexandria database", "space_group": "P2/m", "cell": {"a": 5.434, "b": 3.598, "c": 6.129, "beta": 91.95}, "sites": [["Ni", "1a", 0, 0, 0], ["Cr", "1f", 0, 0.5, 0.5], ["Se", "2m", 0.2585, 0, 0.3421], ["Se", "2n", 0.2332, 0.5, 0.8534]]}}, "values": {"formation_energy_eV_per_atom": -0.478, "energy_above_hull_meV_per_atom": 42, "cohesive_energy_eV_per_atom": 3.72, "band_gap_eV": 0.0, "states_at_fermi_level_per_eV_per_atom": 0.39, "unenhanced_sommerfeld_coefficient_mJ_per_K2_per_mol_of_atoms": 0.92, "density_g_per_cm3": 6.11, "volume_Å3_per_atom": 19.33, "magnetic_order": "antiferromagnetic", "kind_of_order_is_decided_in_this_method": false, "net_moment_μB_per_formula_unit": 0.0, "dimensions_of_bonding": 2, "is_polar": false, "nearest_neighbours_Å": {"Ni–Se": 2.37, "Cr–Se": 2.47}, "neighbours": {"Ni": "6 Se (4 at 2.37 and 2 at 2.44 Å) [NiSe₆ octahedron, angles 82 to 98°]", "Cr": "6 Se (2 at 2.47 and 4 at 2.49 Å) [CrSe₆ octahedron, angles 85 to 95°]", "Se1": "1 Ni at 2.44 Å and 2 Cr at 2.49 Å", "Se2": "2 Ni at 2.37 Å and 1 Cr at 2.47 Å"}, "shortest_distances_of_other_pairs_Å": {"Ni–Cr": 3.54, "Ni–Ni": 3.59, "Cr–Cr": 3.59}, "lowest_mixture_of_other_formulas": [{"formula": "NiSe2", "space_group": "Pa-3", "share_of_atoms": 0.5, "formation_energy_eV_per_atom": -0.346, "structure_is_from": "the Materials Project"}, {"formula": "Cr2Se3", "space_group": "R-3", "share_of_atoms": 0.417, "formation_energy_eV_per_atom": -0.834, "structure_is_from": "the Materials Project"}, {"formula": "Se", "share_of_atoms": 0.083}], "energy_above_that_mixture_meV_per_atom": 42}, "notes_on_the_results": {"notes": ["Through its 6 Se, Ni shares edges with 2 Ni and 4 Cr. Through its 6 Se, Cr shares edges with 4 Ni and 2 Cr.", "The strongest bonds, judged by their lengths, form layers, and the shortest contact between those is Se–Se at 3.30 Å.", "The formation energy is relative to ferromagnetic fcc Ni, antiferromagnetic bcc Cr and trigonal Se.", "The magnetic order is undecided, since the lowest states are too close to rank with confidence."]}, "run_times": {"relaxation_and_ground_state": ["The learned potential PET-OMat, first guess at the structure, which DFT may not use (6 atoms): 24 s on 4 vCPUs (AMD EPYC).", "r²SCAN+rVV10 single point, 4 runs (6 atoms): from 11 s (280 k-points, light settings) to 18 s (280 k-points, spin-polarised, light settings) on 4 vCPUs (AMD EPYC), summing to 58 s.", "r²SCAN+rVV10 single point, 16 runs (spin-polarised, light settings): from 5 s (6 atoms, 300 k-points) to 39 s (24 atoms, 120 k-points) on 16 vCPUs (AMD EPYC), summing to 3.4 min.", "r²SCAN+rVV10 relaxation, 5 runs (spin-polarised): from 25 s (6 atoms, 720 k-points, 7 steps) to 58 s (12 atoms, 180 k-points, 9 steps) on 16 vCPUs (AMD EPYC), summing to 3.3 min.", "r²SCAN+rVV10 single point with band energies (12 atoms, 378 k-points, bands at 265 k-points, spin-polarised): 53 s on 16 vCPUs (AMD EPYC).", "Together these used 2.1 vCPU-hours."]}}